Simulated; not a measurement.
{"property": "capture of carriers at a defect's level", "host": "α-quartz SiO₂", "formula": "SiO2", "space_group": "P3_221", "defect": "B on a site of Si next to S on a site of O", "symbol": "B_Si–S_O", "level": "(+1/0)", "method": "Every value is calculated by DFT, and not measured, in our plane-wave PAW DFT code. Each is under its method's name: the screened hybrid HSE06; DD-r²SCAN, which is r²SCAN with a share of 1/ε∞ = 0.417 of unscreened exact exchange; the middle-range hybrid HISS; or plain r²SCAN, whose gap is too narrow. The cell has 144 sites, on r²SCAN's lattice, with one mean-value k-point and smooth cutoffs centred on 510 eV (HSE06 and HISS) and 540 eV (DD-r²SCAN and r²SCAN). Each charge's start came from a search of many sites, shapes and spins in r²SCAN and HSE06, on an earlier build. HSE06 relaxed those starts. To find two states that a downhill path joins, one charge's structure is then given the other charge and relaxed. Each method relaxed both states at those spins, and followed each along the line through the minima, with closed shells kept unpolarised. Lower electronic states were searched for at both minima's structures, and not at the other points. The points take a looser SCF tolerance than the default, which moved a test's energy by under 0.2 meV. Where the carrier leaves its orbital on the defect, the difference of the two curves is extended as a straight line. Levels have Kumagai and Oba's correction (Phys. Rev. B 89, 195205), and count from that method's own band edges. The ions beyond the cell are added, as a second vibration that a point charge displaces, to the relaxation energies, Huang–Rhys factors, light, barriers and cross-sections. Cross-sections follow Alkauskas, Yan and Van de Walle (Phys. Rev. B 90, 075202), on each method's anharmonic curves. All take HSE06's electron–phonon coupling with the bands within 26 meV of the edge, uncorrected for the cell's charge, and a point charge's Sommerfeld factor at HSE06's harmonic mean mass. That analysis is by our own code. There is no spin–orbit coupling, dispersion term, vibrational entropy or narrowing of the gap by vibrations.", "lab_check": {"result": "This kind missed most of the marks that were set before it was compared with measurements. Only its levels passed. The figures are HSE06's, mostly for Si, Ge and GaN, and no gate oxide or silicon nitride was checked.", "levels": "Passed in HSE06 and DD-r²SCAN, and missed in the other two. 55 of 57 were found, and missed by 0.13 eV on average (10% of the gap), and by up to 0.67. DD-r²SCAN's missed by 0.13, HISS's by 0.18 and r²SCAN's by 0.28. Differences within a host missed by 0.14 eV, which is 90% of their mean size, though those over 0.2 eV had the right sign in 93% of pairs. The only three in oxides (Ga₂O₃ and ZnO) were all about 0.4 eV too shallow (34 to 71% of their depth). HSE06's gaps of GaN and AlN are 8% too narrow, and the other hybrids' 5 to 16% too wide. Oxides' gaps may be further off.", "relaxation_energies": "Missed. 20 were too large by 0.17 eV on average (53% of the measured mean), as an offset and not a factor, and the other hybrids' were larger still. In GaN about 0.07 eV of that comes from how the measured ones are defined. Changes within a host were good to 28%, and those over 0.1 eV had the right sign in 96% of pairs. Ten phonon energies were 37% too low, largely as they leave out the ions beyond the cell.", "light": "Missed. All 16 energies were too low, by 0.45 eV on average (17%; DD-r²SCAN's missed by 12% and HISS's by 11%) and by up to 1.3 in ZnO, though changes over 0.2 eV within a host all had the right sign. Ten widths in GaN were within 11% on average, but their order was unreliable.", "cross_sections": "Missed badly. 30 of 44 got a value. The 16 that release under three times their relaxation energy were off by a median factor of 10, and by up to 10⁵. The other 14 were off by a median factor of about 6,000, and by up to 10¹⁰ or more, nearly all too low, as were all 7 at attractive centres.", "barriers": "Missed. The cross-sections' own had a value for only 11, which missed by 0.02 eV on average, or as much as their size. Of the 16 classical barriers on the curves, 8 were under 0.1 eV, and the rest were 0.12 to 2.3 eV. So a high barrier or a small cross-section here doesn't show that the real capture is slow."}, "known_error": "A random sample, of 69 levels of 25 defects, was repeated in HSE06 in a cell about twice as large, at one k-point. In gaps over 2 eV the levels moved by 0.3% of the gap on average, the relaxation energies by 1.5% of their mean and the barriers by 5% of theirs. In narrower gaps those were 1.3%, 7% and 27%, the last mostly in a few cases. Cross-sections typically moved under twofold, but at worst by over 10⁵ (in Ge). By the later, fuller set of those repeats, about one in nine distances between the minima, and one in seven Huang–Rhys factors, moved by 10% or more. Searching 26 crossings in all coordinates changed their barriers by about 20% of their mean, and lowered 5 by over 0.1 eV. In a small cell, VASP's HSE06 repeated 172 sums of the two relaxation energies to 0.3% of their mean in the wider gaps, and to 0.5% in the narrower. In one more it ended in another electronic state, and was 55% higher. A barrier that rests on an extended curve is rough. Searching 61 defects again, with three times the random moves, found a lower state at 7 of their 183 stable charges (4%).", "definitions": "Q is the mass-weighted distance along the straight line from the higher charge's minimum (x = 0) to the lower's (x = 1). A charge's relaxation energy is its energy at the other's structure above its own minimum. Its phonon energy is from the cell's curvature along Q about that minimum, and its Huang–Rhys factor counts the phonons in its relaxation. A barrier on the curves is the least classical energy at which the two states meet, with the carrier at its band's edge. Tunnelling or a crossing off the line can make a real activation energy far lower, and a repulsive centre's field adds to it. Marcus's is (released − λ)²/4λ, for the mean relaxation energy λ, where the two are within twofold. A capture is inverted if it releases more than the final charge's relaxation energy. Light's energies are vertical ones, between the level and that band's edge. They're given where they lie in the gap and both charges keep the carrier on the defect, and don't show that it glows. A width is at half height, for a Gaussian. It takes one vibration along the line for all those in the cell, and so is narrower than they would give wherever soft and stiff ones both take part. A cross-section is for direct capture by many phonons alone, into one final structure, and is the coefficient over √(3kT/m), with the density-of-states mass. It leaves out capture through excited or hydrogen-like states, other vibrations, Auger capture and light, so a real one can be far larger. The carrier is taken to be in its band, though many oxides trap holes by themselves. A host's atom between the sites, with an empty site beside it, has sometimes just swung aside by about 1 Å, with its bonds whole. A small v is a vacancy.", "notes_with_values_in_HSE06_unless_they_name_another_method": ["Some of these results are doubtful; see the notes after them."], "band_gap_eV": {"HSE06": 7.82, "DD-r²SCAN": 10.58, "HISS": 8.97, "r²SCAN": 6.61}, "level_above_valence_band_eV": {"HSE06": 1.71, "DD-r²SCAN": 3.14, "HISS": 2.31, "r²SCAN": 0.7}, "distance_between_the_minima_u½Å": {"HSE06": 9.54, "DD-r²SCAN": 10.39, "HISS": 10.07, "r²SCAN": 9.4}, "longest_move_of_an_atom_Å": {"HSE06": 0.64, "DD-r²SCAN": 0.66, "HISS": 0.65, "r²SCAN": 0.63}, "part_of_each_relaxation_energy_from_ions_beyond_the_cell_eV": 0.33, "states": [{"charge": 1, "net_spin_μB": 0, "structure_in_HSE06": "One S lies between the sites, with 1 O at 1.79 Å and 1 Si at 2.25 Å. One B lies 0.83 Å from a 4-fold site of Si, with 3 O at 1.35 to 1.36 Å. A 2-fold site of O is empty, 1.21 Å from the S and 2.43 Å from the B. Those two atoms are 2.84 Å apart.", "relaxation_energy_eV": {"HSE06": 1.9, "DD-r²SCAN": 2.24, "HISS": 2.17, "r²SCAN": 1.4}, "phonon_energy_meV": {"HSE06": 35, "DD-r²SCAN": 34, "HISS": 35, "r²SCAN": 31}, "Huang_Rhys_factor": {"HSE06": 48.0, "DD-r²SCAN": 59.0, "HISS": 56.0, "r²SCAN": 37.0}}, {"charge": 0, "net_spin_μB": 1, "structure_in_HSE06": "One S lies 0.57 Å from a 2-fold site of O, with 1 Si at 2.09 Å and 1 B at 2.52 Å. One B lies 0.72 Å from a 4-fold site of Si, with 3 O at 1.37 Å. Those two atoms are 2.52 Å apart.", "relaxation_energy_eV": {"HSE06": 3.57, "DD-r²SCAN": 3.97, "HISS": 3.89, "r²SCAN": 3.42}, "phonon_energy_meV": {"HSE06": 16, "DD-r²SCAN": 15, "HISS": 15, "r²SCAN": 16}, "Huang_Rhys_factor": {"HSE06": 210.0, "DD-r²SCAN": 240.0, "HISS": 230.0, "r²SCAN": 200.0}}], "electron_capture": {"reaction": "B_Si–S_O(+1) + e⁻ → B_Si–S_O(0)", "centre": "attractive", "energy_released_eV": {"HSE06": 6.12, "DD-r²SCAN": 7.44, "HISS": 6.66, "r²SCAN": 5.91}, "Marcus's_barrier_eV": {"HSE06": 1.04, "DD-r²SCAN": 1.51, "HISS": 1.09}, "emitted_light_eV": {"HSE06": 2.54, "DD-r²SCAN": 3.47, "HISS": 2.77, "r²SCAN": 2.49}, "its_width_at_0_K_eV": {"HSE06": 0.76, "DD-r²SCAN": 0.77, "HISS": 0.77, "r²SCAN": 0.76}, "absorbed_light_that_frees_the_carrier_eV": {"DD-r²SCAN": 9.68, "HISS": 8.83}, "doubts_on_the_cross_section": "An attractive centre often captures much faster through its hydrogen-like states.", "direct_multiphonon_cross_section_at_300_K_cm²": {"HSE06": 9e-21, "DD-r²SCAN": "under 1e-24", "HISS": 8.8e-22, "r²SCAN": 2.9e-20}, "in_HSE06": {"coupling_eV_per_u½Å": 0.017, "coupling_taken_at": "B_Si–S_O(0)", "Sommerfeld_factor_at_300_K": 25.0, "coefficient_at_300_K_cm³_per_s": 1.5e-13, "cross_section_cm²": {"150 K": 2.2e-21, "450 K": 4.5e-20}, "its_activation_energy_near_300_K_eV": 0.09}}, "hole_capture": {"reaction": "B_Si–S_O(0) + h⁺ → B_Si–S_O(+1)", "centre": "neutral", "energy_released_eV": {"HSE06": 1.71, "DD-r²SCAN": 3.14, "HISS": 2.31, "r²SCAN": 0.7}, "barrier_on_the_curves_eV": {"HSE06": 0.02, "DD-r²SCAN": "not found, as the level stops moving", "HISS": 0.01}, "Marcus's_barrier_eV": {"HSE06": 0.1, "DD-r²SCAN": 0.0, "HISS": 0.04}, "emitted_light_eV": {"DD-r²SCAN": 0.9, "HISS": 0.14}, "absorbed_light_that_frees_the_carrier_eV": {"HSE06": 5.28, "DD-r²SCAN": 7.11, "HISS": 6.2, "r²SCAN": 4.12}, "no_cross_section": "No usable electron–phonon coupling was obtained."}, "agreement_between_methods": {"the_level_lies": {"in the gap's lower half": "HSE06, DD-r²SCAN, HISS and r²SCAN"}, "the_lower_barrier_on_the_curves_is": {"the hole's": "HSE06, HISS and r²SCAN"}, "the_electron's_capture_is": {"inverted": "HSE06, DD-r²SCAN, HISS and r²SCAN"}, "the_hole's_capture_is": {"not inverted": "HSE06 and r²SCAN", "inverted": "DD-r²SCAN and HISS"}, "range_of_λ_among_the_hybrids_as_percent_of_its_mean": 12}, "atoms_in_HSE06": {"orbital_that_takes_the_carrier": "By Löwdin's projections at x = 0.5 and one k-point, which can make like atoms differ, it has 70% on S1 (mostly p) and 14% on O4 (mostly p), and 1% on the half of the atoms that is furthest from the defect.", "bonds_and_near_distances_that_change_most_Å_from_+1_to_0": ["O4–S1 1.792 → 3.022", "Si2–O4 1.789 → 1.613", "Si3–O4 1.769 → 1.607", "Si1–S1 2.246 → 2.092", "Si2–O6 1.581 → 1.612", "O7–Si4 1.645 → 1.615"], "columns": "atom | place at x = 0, in Å from the defect's middle | move to x = 1, in Å | moments at x = 0 and 1, in μB | Bader charges likewise", "nearest_atoms": ["S1 | 0.68 -0.98 -0.19 | 0.13 0.63 -0.07 | 0.00 0.81 | -0.13 -0.69", "B1 | -1.44 0.76 0.54 | 0.09 -0.09 0.01 | 0.00 0.01 | 2.45 2.44", "O1 | -1.93 -0.36 1.12 | 0.20 -0.23 -0.17 | 0.00 0.00 | -1.67 -1.67", "O2 | -0.45 1.47 1.15 | -0.30 0.04 0.29 | 0.00 0.02 | -1.65 -1.66", "O3 | -1.89 1.15 -0.69 | 0.06 0.01 0.04 | 0.00 0.00 | -1.65 -1.66", "Si1 | 1.76 0.38 -1.62 | 0.18 0.34 -0.04 | 0.00 0.05 | 3.22 3.23", "O4 | 0.76 -2.70 -0.69 | -0.04 -0.63 -0.10 | 0.00 0.01 | -1.44 -1.68", "O5 | 0.94 1.71 -1.95 | 0.35 0.40 -0.19 | 0.00 0.00 | -1.66 -1.67", "O6 | 2.14 -2.85 1.60 | -0.20 0.07 -0.11 | 0.00 0.00 | -1.67 -1.68", "Si2 | 1.83 -3.72 0.32 | -0.06 -0.14 -0.01 | 0.00 0.00 | 3.33 3.35", "Si3 | -0.69 -3.34 -1.47 | -0.04 -0.21 0.01 | 0.00 0.01 | 3.34 3.35", "O7 | 1.02 -5.03 0.70 | 0.25 -0.22 0.22 | 0.00 0.00 | -1.66 -1.67", "Si4 | 0.24 -5.72 1.97 | 0.07 -0.13 0.11 | 0.00 0.00 | 3.35 3.35"]}, "curves_in_HSE06": {"columns": "x | Q in u½Å | the cell's energy in eV above its own minimum, of B_Si–S_O(+1) | of B_Si–S_O(0). Brackets mark a point that the curve leaves out, as one charge's electrons are changing their state there or before it, and a dash one that wasn't obtained.", "points": ["-0.34 | -3.20 | 2.672 | –", "-0.27 | -2.56 | 1.452 | (6.766)", "-0.19 | -1.83 | 0.621 | 5.546", "-0.15 | -1.41 | 0.332 | 4.932", "0.00 | 0.00 | 0.000 | 3.239", "0.17 | 1.59 | 0.216 | 1.929", "0.33 | 3.18 | 0.617 | 1.110", "0.50 | 4.77 | 1.006 | 0.596", "0.67 | 6.36 | 1.259 | 0.266", "0.83 | 7.95 | 1.413 | 0.070", "1.00 | 9.54 | 1.573 | 0.000", "1.24 | 11.83 | 1.947 | 0.166", "1.45 | 13.84 | 2.515 | 0.625", "1.66 | 15.82 | 3.379 | 1.424", "1.87 | 17.80 | 4.610 | 2.625"]}, "host_crystal": {"primitive_cell_Å": ["4.9192 0.0000 0.0000", "-2.4596 4.2602 0.0000", "0.0000 0.0000 5.4160"], "supercell_matrix": [[-2, 1, 0], [-2, -3, 0], [2, 1, 2]], "nearest_image_Å": 13, "means_over_directions_in_r²SCAN": {"optical_permittivity": 2.4, "static_permittivity": 4.5, "mean_longitudinal_optical_phonon_meV": 124}, "masses_of_one_band_and_valley_in_HSE06": {"electron": {"density_of_states": 0.49, "harmonic_mean": 0.49}, "hole": {"density_of_states": 4.2, "harmonic_mean": 3.0}}}, "notes_on_the_results": {"notes_with_values_in_HSE06_unless_they_name_another_method": ["This B_Si–S_O(+1) lies 0.52 eV above the lowest that was found at that charge, and so is metastable. The level between the two charges' lowest states is at 2.23 eV from the valence band's edge.", "In B_Si–S_O(+1), S has left its site.", "At the other charge's structure B_Si–S_O(+1) has a lower electronic state than the one whose values are given: by 0.82 eV in HSE06 (net spin 2 μB), 1.24 eV in DD-r²SCAN (net spin 2 μB), 1.02 eV in HISS (net spin 2 μB) and 0.69 eV in r²SCAN (net spin 2 μB).", "In HSE06, DD-r²SCAN, HISS and r²SCAN an atom moves by over 0.6 Å, so one straight vibration describes the change only roughly.", "In DD-r²SCAN the level stops moving along the line before it reaches the valence band. An excited state, which an extended curve may follow, or other motions could still take it there, so this doesn't show that holes are captured slowly.", "A level that involves a strongly relaxed state can depend on the cell. "]}, "run_times": ["HSE06 relaxation and search for lower electronic states in our DFT code, 4 runs (144 atoms): 21 to 39 s each on one H100.", "HSE06 in our DFT code: both charges' relaxations, the points of both curves, and the searches for lower electronic states (144 atoms): 221 s on one H100.", "HSE06 relaxation of the perfect supercell, and band edges in the primitive cell, in our DFT code (144 atoms): 15 s on one H200.", "HSE06 electron–phonon couplings with the band edges in our DFT code (144 atoms): 151 s on one H100.", "DD-r²SCAN in our DFT code: both charges' relaxations, the points of both curves, and the searches for lower electronic states (144 atoms): 310 s on one H100.", "DD-r²SCAN relaxation of the perfect supercell, and band edges in the primitive cell, in our DFT code (144 atoms): 14 s on one H200.", "HISS in our DFT code: both charges' relaxations, the points of both curves, and the searches for lower electronic states (144 atoms): 277 s on one H100.", "HISS relaxation of the perfect supercell, and band edges in the primitive cell, in our DFT code (144 atoms): 24 s on one H200.", "r²SCAN in our DFT code: both charges' relaxations, the points of both curves, and the searches for lower electronic states (144 atoms): 822 s on 32 vCPUs (AMD EPYC 9755).", "r²SCAN relaxation of the perfect supercell, and band edges in the primitive cell, in our DFT code (144 atoms): 10 s on 32 vCPUs (AMD EPYC)."]}